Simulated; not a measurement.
{"formula": "KLiPbO3", "space_group": "P2_1/m", "property": "refractive index and optical absorption", "method": {"name": "r²SCAN by independent particles, moved to HSE06's gap, without excitons, local fields, phonons or spin–orbit coupling", "program": "dft", "known_error": "In our tests on 54 crystals with direct gaps over 1.2 eV, it missed the refractive index measured below the gap by 3% on average, while Abbe numbers were about a quarter too high, and absorption near the edge was often only half the measured."}, "notes": ["If p, d or f levels of Pb form a band edge, spin–orbit coupling mixes them, which can brighten a weak or forbidden transition, though not one that parity forbids, and can shrink the spread between polarisations.", "The onsets share the error of HSE06's gap. In our tests on 150 semiconductors to which it gave 1 to 4 eV, HSE06 missed the measured gap by 0.3 eV on average, and was up to about 1 eV too narrow in ionic ones.", "The remaining notes are on the crystal's structure and ground state.", "The gap in r²SCAN is typically 20 to 30% too narrow, by our tests."], "structure": {"cell": {"a": 7.488, "b": 3.403, "c": 7.419, "beta": 107.59}, "sites": [["K", "2e", 0.2494, 0.25, 0.2915], ["Li", "2e", 0.9082, 0.25, 0.4222], ["Pb", "2e", 0.3423, 0.25, 0.8212], ["O", "2e", 0.0518, 0.25, 0.6814], ["O", "2e", 0.6358, 0.25, 0.3591], ["O", "2e", 0.6471, 0.25, 0.9677]], "relaxed_in": "r²SCAN", "starting_structure": "a calculated one from the Alexandria database"}, "values": {"refractive_index_at_long_wavelengths": 1.92, "electronic_permittivity": 3.68, "refractive_index_at_589_nm": 2.0, "refractive_index_at_589_nm_by_polarisation": {"at 29° from c": 1.89, "along b": 2.03, "at 47° from a": 2.07}, "birefringence_at_long_wavelengths": 0.159, "birefringence_at_589_nm": 0.181, "abbe_number": 13, "onset_of_direct_absorption_at_1_per_μm_eV": 2.86, "onset_above_band_gap_eV": 0.18, "onset_of_direct_absorption_at_10_per_μm_eV": 3.68, "direct_absorption_at_589_nm_per_μm": 0, "efficiency_of_an_ideal_solar_cell_0.5_μm_thick_by_direct_absorption_percent": 5.5}, "ground_state": {"method": "r²SCAN", "program": "dft", "energy_above_hull_meV_per_atom": 18, "magnetic_order": "none"}, "notes_on_the_results": {"notes": ["Every transition is moved up by 0.95 eV, which makes the least direct gap 2.81 eV, as in HSE06. The band gap in HSE06 is 2.68 eV, and without phonons nothing is absorbed between the two.", "The transition across r²SCAN's least direct gap, at Γ, is weak: its Kane energy 2|p|²/m is 0.57 eV, as a mean over polarisations. That is summed over the 2 transitions within about 0.03 eV of the lowest. The first transition at that point whose mean Kane energy is 1 eV or more lies 0.63 eV higher.", "Some polarisation reaches 1 per μm at 2.83 eV, and at 3.15 eV all of them do, a spread of 0.31 eV. The first polarisation lies at 16° from a and the last at 33° from c, 89° apart.", "Up to 10 eV, the mean ε₂, smoothed by 0.1 eV, has peaks of 2.4 at 4.6 eV, 2.8 at 6.9 eV, 5.1 at 7.8 eV and 4.3 at 8.5 eV.", "Sunlight (AM1.5G) offers 4.2 mA/cm² above the band gap of 2.68 eV, of which a film 500 nm thick on a mirror, with no reflection at its front, absorbs 2.5 by direct transitions. With only the radiative loss of a perfect absorber with that gap, a film's efficiency would be 5.5%."]}, "run_times": {"this_property": ["HSE06 single point with band energies (12 atoms, 48 k-points, bands at 5 k-points): 8 s on 16 vCPUs (AMD EPYC).", "r²SCAN single point with independent-particle optics (12 atoms, 100 k-points, 50-point k-mesh for the optics, 83 bands, k·p interpolation between the k-points): 41 s on 4 vCPUs (Intel Xeon).", "r²SCAN single point with independent-particle optics (12 atoms, 100 k-points, 1 k-point for the optics, 18 empty bands): 19 s on 4 vCPUs (Intel Xeon).", "Together these used 6.1 vCPU-minutes."]}}